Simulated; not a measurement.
{"formula": "Ca2MoO5", "space_group": "C2", "property": "Seebeck coefficient against doping and temperature", "of": {"carriers": "electrons"}, "method": {"name": "Boltzmann equation at a constant relaxation time, on r²SCAN's bands with spin–orbit coupling", "program": "The DFT code and BoltzTraP2 26.3.1", "known_error": "In our only tests with gaps over 1 eV in r²SCAN, on three oxides and TiCoSb, whose gaps reach 2.2 eV, it fell short of all 14 measured coefficients, typically by a third."}, "notes": ["BoltzTraP2 interpolated the bands from 245 k-points that symmetry leaves distinct, and misses further points near the edges by about 1 meV.", "Each mass is that of one parabolic band with as many electrons and the same conductivity or Seebeck coefficient.", "The values without an axis are for grains of all orientations side by side. In so low a symmetry the axes are the conductivity's principal ones, which are found anew at each doping and temperature.", "While one sign of carrier conducts, the coefficient depends on how the relaxation time changes with energy, and not on its length. The second set of values has scattering in proportion to the density of states, which in doped crystals missed measurements by more, nearly always falling short, and sometimes had the wrong sign.", "Doping only moves the Fermi level in the static crystal's bands, which is crude at 10²¹ per cm³. Phonon drag and polarons are left out, and whether the crystal can be so doped or so heated isn't calculated.", "The remaining notes are on the crystal's structure and ground state.", "In a wide-gap oxide of Ti, V, Nb, Ta, Mo or W, the gap in r²SCAN is typically 0 to 15% below the measured edge of absorption, by our tests."], "caution": "Some of these results are doubtful; see the notes after them.", "structure": {"cell": {"a": 10.414, "b": 4.339, "c": 6.45, "beta": 124.41}, "sites": [["Ca", "4c", 0.1963, 0, 0.7431], ["Mo", "2a", 0, 0.0648, 0], ["O", "2a", 0, 0.4727, 0], ["O", "4c", 0.0454, 0.9758, 0.318], ["O", "4c", 0.2134, 0.9985, 0.1276]], "relaxed_in": "r²SCAN", "starting_structure": "a calculated one from the Alexandria database"}, "values": {"net_doping_per_cm3": [1e+18, 1e+19, 1e+20, 1e+21], "seebeck_coefficient_microvolt_per_K": {"300 K": [-759, -561, -366, -190], "600 K": [-844, -646, -448, -251], "900 K": [-875, -676, -478, -280]}, "seebeck_coefficient_with_scattering_by_density_of_states_microvolt_per_K": {"300 K": [-640, -442, -248, -77], "600 K": [-777, -579, -381, -194], "900 K": [-842, -644, -446, -253]}, "seebeck_coefficient_by_axis_microvolt_per_K": {"best conducting": {"300 K": [-767, -569, -374, -195], "600 K": [-840, -641, -443, -245], "900 K": [-862, -664, -465, -266]}, "second": {"300 K": [-738, -540, -345, -166], "600 K": [-860, -662, -464, -273], "900 K": [-918, -720, -522, -327]}, "third": {"300 K": [-747, -550, -356, -194], "600 K": [-848, -649, -451, -256], "900 K": [-872, -674, -476, -277]}}, "conductivity_over_relaxation_time_1e18_per_ohm_m_s": {"300 K": [0.0032, 0.032, 0.31, 2.6], "600 K": [0.0017, 0.017, 0.17, 1.6], "900 K": [0.0012, 0.012, 0.12, 1.2]}, "conductivity_over_relaxation_time_by_axis_1e18_per_ohm_m_s": {"best conducting": {"300 K": [0.0065, 0.065, 0.63, 5.4], "600 K": [0.0035, 0.035, 0.35, 3.3], "900 K": [0.0025, 0.025, 0.25, 2.3]}, "second": {"300 K": [0.0018, 0.018, 0.17, 1.3], "600 K": [0.00088, 0.0088, 0.087, 0.81], "900 K": [0.00075, 0.0075, 0.075, 0.73]}, "third": {"300 K": [0.0013, 0.013, 0.13, 0.99], "600 K": [0.0007, 0.007, 0.07, 0.65], "900 K": [0.00052, 0.0052, 0.051, 0.49]}}, "fermi_level_above_the_conduction_band_bottom_eV": {"300 K": [-0.16, -0.1, -0.04, 0.02], "600 K": [-0.4, -0.28, -0.16, -0.04], "900 K": [-0.65, -0.48, -0.3, -0.11]}, "conductivity_mass_in_electron_masses": {"300 K": [8.8, 8.9, 9.1, 11], "600 K": [17, 17, 17, 18], "900 K": [23, 23, 23, 24]}, "seebeck_mass_in_electron_masses": {"300 K": [7.8, 7.8, 8.0, 8.8], "600 K": [7.6, 7.6, 7.5, 7.4], "900 K": [6.4, 6.4, 6.4, 6.2]}, "highest_power_factor_over_relaxation_time_1e10_W_per_m_K2_s": {"300 K": 9.3, "600 K": 10, "900 K": 9.3}, "doping_at_that_power_factor_per_cm3": {"300 K": 1e+21, "600 K": 1e+21, "900 K": 1e+21}, "seebeck_coefficient_at_that_power_factor_microvolt_per_K": {"300 K": -190, "600 K": -251, "900 K": -280}, "gap_of_these_bands_eV": 3.28}, "ground_state": {"method": "r²SCAN", "program": "dft", "energy_above_hull_meV_per_atom": 71, "magnetic_order": "none"}, "notes_on_the_results": {"notes": ["The electrons are so heavy that they may hop rather than move in bands, which the calculation assumes.", "The bands have a gap of 3.28 eV, against a gap of 3.32 eV without spin–orbit coupling.", "Within 0.3 eV of their bottom, the conduction bands have minima at a point near k = (0.28, 0, 0.32) (2 valleys, in one spin–orbit branch), at Γ (one valley, in one spin–orbit branch, 0.09 eV higher), at a point near k = (0.26, 0, −0.25) (2 valleys, in one spin–orbit branch, 0.14 eV higher) and at Γ (one valley, in one spin–orbit branch, 0.17 eV higher). Here k is in the reciprocal axes of the conventional cell. Valleys with a barrier of under 15 meV between them count as one. Where the coupling parts the spins, a valley that is named for a point may lie beside it.", "The highest power factor is sought among the dopings of 10¹⁷ to 10²¹ per cm³ that give the coefficient the carriers' own sign, and leave the Fermi level within 0.5 eV of the gap. At 300, 600 and 900 K it is still rising at one of those limits."]}, "run_times": {"this_property": ["r²SCAN+SOC single point with band energies, 2 runs (8 atoms, 72 k-points): 21 s (bands at 106 k-points) and 26 s (bands at 179 k-points) on 16 vCPUs (AMD EPYC).", "BoltzTraP2, band interpolation and Boltzmann transport (8 atoms, 16 bands, 245 irreducible k-points): 10 s on 4 vCPUs (Intel Xeon).", "BoltzTraP2, band interpolation and search for valleys (8 atoms, 16 bands, 245 irreducible k-points): 5 s on 4 vCPUs (Intel Xeon).", "Together these used 14 vCPU-minutes."]}}